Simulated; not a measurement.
{"formula": "SrLa2MgRh", "space_group": "P4/mmm", "property": "optical response and colour of a metal", "method": {"name": "r²SCAN", "program": "dft", "known_error": "In our tests on 21 metals, its reflectance near 633 nm missed the measured one by 4 percentage points in the median, but by 19 to 28 in copper, TiN and AuAl₂, and in an earlier test by 38 in VN."}, "notes": ["The spectrum is that of independent particles, without local fields or spin–orbit coupling. The free electrons' damping isn't calculated, but taken as 0.1 eV. The transitions between bands are smeared by 0.1 eV, and their lifetimes, which would smooth peaks and dips, are left out.", "A reflectance is a flat surface's at normal incidence, and the colour is that of its mirror reflection in daylight. They and ε are means over polarisations. The film is free-standing and has that mean ε, and the sunlight is AM1.5G. The sphere is far smaller than the wavelength, and a value for a range is a mean over photon energy.", "r²SCAN misplaces the f levels of La, so the transitions from or to them are unreliable.", "The lowest plasmon is taken as the first energy at which ε₁ rises through zero with an ε₂ under 2, or under 5 if that zero is sharp. The strongest peak of energy loss can lie far higher. Over 8 eV ε₁ often grazes zero, so the plasmon can be many eV wide, and another zero could have counted. Its energy hasn't been tested against measurement."], "values": {"unscreened_plasma_energy_of_free_electrons_eV": 3.06, "least_unscreened_plasma_energy_over_polarisations_eV": 2.55, "polarisation_of_plasmon_and_onset": "across c", "lowest_plasmon_eV": 10.11, "interband_onset_eV": null, "reflectance_percent": {"450 nm": 46, "550 nm": 57, "633 nm": 55, "650 nm": 56}, "permittivity_at_633_nm": {"ε1": -3.0, "ε2": 14}, "interband_ε2": {"0.5 eV": 49, "0.75 eV": 40, "1 eV": 32, "1.25 eV": 22, "1.5 eV": 18, "2 eV": 14, "3 eV": 7.4, "5 eV": 5.3}, "plasmonic_quality_−ε1/ε2_at_633_nm": 0.21, "colour_CIELAB": {"L*": 79, "a*": -4, "b*": 8, "C*": 9}, "sunlight_absorbed_by_an_opaque_piece_percent": 43, "daylight_through_a_10_nm_film_percent": 33, "width_of_hyperbolic_range_eV": 0.0, "absorption_of_a_small_sphere_in_water_um2_per_um3": {"400 to 700 nm": 28, "700 to 1350 nm": 6.6}, "mean_interband_ε2_from_800_to_2500_nm": 31}, "structure": {"cell": {"a": 5.555, "c": 5.502}, "sites": [["Sr", "1a", 0, 0, 0], ["La", "2e", 0, 0.5, 0.5], ["Mg", "1c", 0.5, 0.5, 0], ["Rh", "1d", 0.5, 0.5, 0.5]], "relaxed_in": "r²SCAN", "starting_structure": "a calculated one from the Alexandria database"}, "ground_state": {"method": "r²SCAN", "program": "dft", "energy_above_hull_meV_per_atom": 81, "magnetic_order": "none"}, "notes_on_the_results": {"notes": ["The free electrons' plasma energy is 3.06 eV (3.3 across c and 2.5 along c). The plasmon is given for light polarised across c, where the crystal conducts best. That polarisation's ε₁ first rises through zero at 0.91 eV, but with an ε₂ of 29 that is too damped to count as a plasmon. The lowest zero that is sharp, or has little loss, is the plasmon at 10.11 eV.", "Up to 8 eV, the mean ε₂ of the transitions between bands has a local peak of 1.8 at 7.6 eV. For light polarised across c, the ε₂ of the transitions between bands is already over 1 at 0.3 eV, the lowest energy that is looked at, so no onset is given. A clear window, in which it stays under 1 just above the plasmon, is looked for only where the plasmon lies under 5 eV.", "At 633 nm, by axis, ε is −0.88 + 17i across c and −7.2 + 8.8i along c. Depending on the polarisation, it reflects 52% across c and 62% along c, a contrast of 10 points.", "The absorption of a small sphere of it in water has no strong, clear peak between 0.5 and 5 eV, but rises to 87 μm² per μm³ by 5 eV. The sphere's plasmon needs ε₁ near −3.5 and a small ε₂.", "From 4.39 eV to 5.06 eV, ε₁ is negative for one polarisation and positive for another, and that is the widest of several such stretches. But to count as hyperbolic it has to be larger in size than ε₂ in both, and no such range is 0.05 eV wide. Within that stretch it comes nearest at 4.96 eV, where ε is −2.4 + 4.9i across c and 0.92 + 5.2i along c."]}, "run_times": {"this_property": ["r²SCAN single point with independent-particle optics (5 atoms, 360 k-points, 180-point k-mesh for the optics, 110 bands, k·p interpolation between the k-points): 47 s on 4 vCPUs (Intel Xeon)."]}}